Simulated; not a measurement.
{"formula": "Co(AsF3)2(AsF6)2", "space_group": "P2_1/c", "property": "electronic permittivity and Born charges", "method": {"name": "HSE06 perturbation theory, with the ions held, on the structure from r²SCAN+U+rVV10 (U = 2.3 eV on Co), in its magnetic order", "program": "dft", "known_error": "In our tests of HSE06 on 15 magnetic insulators, beside four in which it gave no value or didn't finish, the electronic permittivity was typically 6% from the measured one, and no crystal's mean error was much over 10%, except in two compounds of Eu, whose values were 20 and 51% too high, but no tested crystal was made of layers or chains."}, "notes": ["The indices and the reflectance, at normal incidence, hold well below the gap and above the vibrations, and the polarisability is by Clausius and Mossotti's relation. A single permittivity is a mean over directions, and the single index and the reflectance follow from the mean electronic permittivity. The principal indices are listed lowest first, and the birefringence is their spread.", "Tensors have x along a and y in the plane of a and b, and a Born tensor is that of the atom at its site's listed position, with a row for each direction of the field. An element's sites are numbered in the structure's order.", "The structure's stability wasn't tested in HSE06.", "The remaining notes are on the crystal's structure and ground state.", "In our tests on five chlorides and bromides, the gap in r²SCAN with a U was up to 1.5 eV too narrow. We have tested no fluoride, whose gap may be several eV too narrow.", "r²SCAN+U+rVV10 can choose the wrong magnetic order, or give one to a crystal that really has none."], "caution": "The crystal's structure or ground state is in some doubt; see the notes after the results.", "values": {"electronic_permittivity": 2.13, "refractive_index": 1.46, "principal_refractive_indices": [1.455, 1.46, 1.462], "birefringence": 0.006, "reflectance_below_the_gap": 0.035, "electronic_polarisability_Å3_per_formula_unit": 20.1, "electronic_permittivity_tensor": [[2.13, 0, 0], [0, 2.14, 0], [0, 0, 2.12]], "born_charges_e": [{"site": "Co", "mean": 2.35, "tensor": [[2.34, -0.1, 0.22], [0.25, 2.39, -0.1], [0.01, 0.38, 2.32]]}, {"site": "As1", "mean": 4.13, "tensor": [[4.58, 0.25, -0.28], [-0.24, 3.75, -0.45], [0.07, -0.14, 4.05]]}, {"site": "As2", "mean": 4.09, "tensor": [[3.93, -0.15, -0.11], [0.02, 3.72, 0.02], [0.29, -0.3, 4.63]]}, {"site": "As3", "mean": 2.75, "tensor": [[2.63, 0.05, 0.05], [0.11, 3.04, -0.39], [-0.04, -0.3, 2.56]]}, {"site": "F1", "mean": -1.07, "tensor": [[-0.47, 0.11, 0.07], [0, -2.13, -0.28], [0.06, -0.64, -0.61]]}, {"site": "F2", "mean": -0.78, "tensor": [[-1.24, 0.4, 0.42], [0.12, -0.56, -0.08], [0.26, -0.13, -0.54]]}, {"site": "F3", "mean": -1.02, "tensor": [[-0.63, 0.06, -0.15], [0.03, -0.61, 0.08], [-0.18, 0.1, -1.82]]}, {"site": "F4", "mean": -0.94, "tensor": [[-0.7, 0.01, -0.1], [0.07, -0.85, 0.47], [-0.14, 0.35, -1.26]]}, {"site": "F5", "mean": -1.01, "tensor": [[-1.8, 0.11, 0.09], [0.09, -0.61, -0.09], [0.08, -0.05, -0.63]]}, {"site": "F6", "mean": -0.85, "tensor": [[-1.16, 0.17, 0.12], [0.2, -0.69, -0.01], [0.07, -0.04, -0.69]]}, {"site": "F7", "mean": -0.76, "tensor": [[-0.65, -0.21, -0.52], [-0.02, -0.54, -0.1], [-0.34, -0.31, -1.08]]}, {"site": "F8", "mean": -0.79, "tensor": [[-0.67, -0.07, 0.05], [-0.12, -0.97, 0.15], [0.01, 0.17, -0.72]]}, {"site": "F9", "mean": -0.82, "tensor": [[-0.73, -0.18, 0.06], [-0.17, -1.01, 0.16], [0.03, 0.13, -0.71]]}]}, "structure": {"cell": {"a": 7.111, "b": 12.17, "c": 9.783, "beta": 133.21}, "sites": [["Co", "2a", 0, 0, 0], ["As", "2b", 0.5, 0, 0], ["As", "2d", 0.5, 0, 0.5], ["As", "4e", 0.0831, 0.2083, 0.5542], ["F", "4e", 0.0239, 0.1581, 0.9465], ["F", "4e", 0.0552, 0.7499, 0.3641], ["F", "4e", 0.2039, 0.0392, 0.2714], ["F", "4e", 0.2143, 0.0447, 0.7843], ["F", "4e", 0.3283, 0.5437, 0.5632], ["F", "4e", 0.3283, 0.5432, 0.0553], ["F", "4e", 0.3889, 0.2464, 0.7536], ["F", "4e", 0.4549, 0.6265, 0.4059], ["F", "4e", 0.4805, 0.6288, 0.92]], "relaxed_in": "r²SCAN+U+rVV10 (U = 2.3 eV on Co)", "starting_structure": "a calculated one from the Materials Project"}, "ground_state": {"method": "r²SCAN+U+rVV10", "program": "dft", "energy_above_hull_meV_per_atom": 0, "magnetic_order": "ferromagnetic", "kind_of_order_is_decided_in_this_method": false}, "notes_on_the_results": {"notes": ["Light that passes straight through the layers has indices of 1.455 and 1.460, which differ by 0.005.", "The remaining notes are on the crystal's structure and ground state.", "The magnetic order is undecided, since the lowest states are too close to rank with confidence. The spins lie 7.1 Å or more apart and hardly couple, so they would be paramagnetic at all but the lowest temperatures."]}, "run_times": {"this_property": ["HSE06 single point (46 atoms, 4 k-points, spin-polarised): 8.8 min on 16 vCPUs (AMD EPYC).", "HSE06 DFPT permittivity and Born charges with their ground state (46 atoms, 4 k-points, further k-points of its own for the field's response, spin-polarised): 8.7 min on 32 vCPUs (AMD EPYC).", "Together these used 7.0 vCPU-hours."]}}